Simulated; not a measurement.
{"material": "amorphous SiO₂/largely crystalline HfO₂ with an oxide layer of 75% Li and 25% W", "family": "dipole layers between amorphous silica and largely crystalline hafnia", "design": {"dopant": "Li", "codopant": "W", "share": 25}, "added_cations_1e14_per_cm2": {"Li": 5.44, "W": 1.81}, "method": "Learned potentials made this structure. NEP89 quenched the two films, and PET-MAD relaxed them, and then, with every mass set to 25 u, melted the middle of the stack at 5000 K, held it at 3200 K for 4.5 ps, cooled it to 1400 K in 9 ps and then to 100 K, and relaxed it. r²SCAN at 500 eV (PAW, Γ point, dipole correction) then relaxed it for up to 12 steps, towards 0.12 eV/Å. Atoms tagged 0 stayed where the potentials put them, and those tagged 2 moved as one body. The undoped stacks' and crystalline oxides' values were calculated beforehand in the DFT code, with the same PAW files. A threshold shift is the vacuum step of a blank, which is the same stack with a layer of HfO₂, less this stack's.", "check_against_measurements": "This method missed its check: for six elements, differences between mean shifts were 0.32 V off, where 0.25 was allowed and predicting no change gives 0.44. That supports a large change's direction, and not its size. The other quantities are unchecked. No measured shift was compared for Li. No measured shift was compared for W.", "limits": "There is no silicon channel, gate metal or fixed charge, and the layer was put at the interface by hand. The potentials have no explicit long-range electrostatics. PET-MAD's energies favour large dipoles more than r²SCAN's do, so it probably exaggerates differences between layers. The slab's free faces can set its gap. The melt's height is fixed by an assumed volume for each oxide, which the added thickness mostly repeats.", "note": "This is one small glass. Its step scatters from glass to glass by 0.6 to 1.2 V, depending on the layer, so only the mean of many is a prediction. A state's shares are as the DFT code divides it among the atoms, and another division would give other shares.", "zero_of_the_shifts": "The blank only adds HfO₂ to HfO₂, which should shift nothing, yet its vacuum step lies 0.26 ± 0.05 V from that of the stack with no layer, for an unknown cause. So the zero of these shifts is unsure by about that much, and those from the blank were mostly more negative than the measured ones.", "threshold_shift_of_all_cells_V": {"mean": -0.741, "standard_error": 0.079, "cells": 127, "mean_from_the_stack_with_no_layer": -0.474}, "r2SCAN": {"vacuum_step_hafnia_less_silica_eV": -1.023, "slab_gap_eV": 2.475, "highest_filled_state_shares": {"Si": 0.05, "O": 0.93, "Hf": 0.0, "W": 0.0, "Li": 0.02}, "lowest_empty_state_shares": {"Si": 0.02, "O": 0.38, "Hf": 0.01, "W": 0.58, "Li": 0.01}, "threshold_shift_V": -0.89, "largest_force_left_eV_per_angstrom": 0.102, "dopants": {"Li": {"effective_coordination_number": 3.33, "oxygen_bond_angstrom": 1.971, "share_of_its_oxygens_on_Si": 0.73, "share_of_its_oxygens_on_Hf": 0.59}, "W": {"effective_coordination_number": 4.81, "oxygen_bond_angstrom": 1.852, "share_of_its_oxygens_on_Si": 0.4, "share_of_its_oxygens_on_Hf": 0.6}}, "Si_O_Si_bridges": 39, "oxygens_on_one_Si": 18, "O_O_bonds": 0}, "structure_from_the_learned_potentials": {"cell_angstrom": [10.5, 10.5, 28.0], "elements": "Si Si O O O O Si Si O Si Si Si O O Si O O O O O Si Si Si O Si Si O O Si Si O Si O O O O O Si Si O O O O O O O O O O O Si O Si O O O Si O O O Si O O O O O O O O Si Si O O O O O O O O Hf Hf O Hf Hf O O Hf O O Hf Hf O O O Hf O O O O O O O Hf O O Hf Hf Hf Hf O O Hf Hf O O O Hf Hf O O O O O O Hf O O Hf Hf O O O O Hf O O Hf O O O Hf O Hf O W O O Li Li Li O Li W O O O O Li O O Li", "tags": "01010001011101111101010101100000111011110001101110110101101000011001101012222211222222211221121212121111111222211221222111212212121221111122111111111111111111111", "positions_angstrom": [[0.085, 1.847, 6.192], [1.115, 8.226, 9.244], [5.733, 1.923, 8.854], [1.465, 3.134, 11.292], [9.48, 2.924, 5.56], [9.494, 8.159, 6.132], [8.336, 3.964, 6.187], [1.866, 10.098, 11.692], [6.788, 7.422, 5.902], [2.97, 2.59, 11.289], [6.891, 2.016, 9.948], [2.348, 0.665, 16.152], [6.843, 3.628, 5.613], [1.629, 7.05, 13.572], [4.775, 7.109, 11.007], [3.752, 3.209, 12.579], [5.648, 5.738, 10.914], [7.861, 10.438, 13.12], [8.656, 5.58, 6.083], [9.507, 3.145, 12.285], [0.212, 9.227, 6.483], [0.069, 3.89, 11.28], [4.4, 2.756, 8.459], [7.197, 2.425, 13.322], [8.275, 7.118, 6.564], [8.765, 7.396, 9.697], [1.773, 9.206, 10.354], [4.267, 8.167, 5.12], [3.259, 9.254, 5.87], [3.869, 7.798, 8.239], [1.657, 8.867, 5.759], [5.261, 3.991, 5.874], [7.72, 0.888, 15.646], [8.267, 5.923, 10.277], [1.438, 4.5, 14.151], [4.216, 2.88, 5.249], [5.199, 7.873, 12.404], [7.956, 10.076, 14.728], [7.124, 5.074, 10.929], [3.664, 3.061, 9.88], [1.594, 2.156, 5.642], [10.28, 0.24, 5.996], [2.362, 7.375, 8.667], [4.77, 7.896, 9.604], [2.826, 9.279, 12.805], [8.092, 7.309, 8.184], [6.484, 1.066, 11.186], [2.838, 0.955, 11.487], [8.37, 1.625, 9.392], [3.715, 9.208, 7.441], [8.284, 3.637, 13.179], [8.338, 8.592, 10.603], [5.203, 6.975, 5.799], [7.436, 4.877, 12.54], [8.313, 3.641, 7.768], [5.371, 0.704, 13.713], [6.602, 0.959, 12.787], [0.012, 2.103, 7.793], [10.416, 7.232, 9.647], [4.516, 6.73, 7.239], [3.172, 1.799, 5.92], [5.078, 5.465, 5.174], [3.427, 1.845, 7.53], [0.243, 5.364, 11.964], [9.979, 3.726, 9.787], [3.462, 0.288, 5.363], [4.916, 3.97, 7.486], [6.507, 2.298, 17.487], [6.965, 3.567, 10.41], [9.313, 2.744, 8.661], [0.634, 5.738, 13.512], [0.502, 9.185, 8.101], [3.814, 0.05, 16.505], [4.245, 4.277, 21.067], [1.769, 2.522, 22.825], [4.578, 6.027, 22.879], [9.827, 2.52, 22.879], [1.769, 6.024, 22.825], [2.626, 1.808, 15.01], [6.91, 2.747, 15.576], [3.135, 9.524, 21.352], [7.018, 9.525, 22.823], [5.723, 7.773, 22.453], [0.471, 4.269, 22.454], [4.245, 0.775, 21.068], [1.717, 7.774, 20.866], [0.47, 7.77, 22.453], [8.597, 7.592, 17.09], [6.72, 9.075, 15.015], [0.473, 0.77, 22.454], [8.386, 9.523, 21.352], [9.859, 6.185, 14.39], [5.302, 4.844, 18.208], [9.497, 0.771, 21.067], [5.216, 9.167, 16.28], [6.968, 7.77, 20.866], [6.864, 6.39, 14.908], [1.769, 9.522, 22.825], [7.767, 6.032, 19.214], [7.019, 6.026, 22.826], [3.023, 6.117, 19.22], [3.015, 9.377, 19.199], [7.137, 4.161, 18.658], [1.224, 10.091, 15.729], [7.079, 4.638, 16.608], [8.527, 5.924, 15.807], [3.408, 4.306, 18.433], [3.134, 6.026, 21.352], [5.72, 0.773, 22.454], [4.577, 9.523, 22.878], [7.015, 2.522, 22.824], [1.853, 7.791, 18.818], [7.175, 7.871, 18.621], [9.828, 6.021, 22.876], [1.718, 4.273, 20.869], [6.231, 9.811, 17.888], [8.384, 2.52, 21.353], [8.385, 6.021, 21.351], [4.575, 2.526, 22.88], [1.078, 7.606, 16.98], [1.418, 4.282, 17.753], [3.28, 6.731, 11.545], [9.495, 4.269, 21.068], [8.216, 9.431, 19.287], [3.135, 2.525, 21.352], [6.967, 0.772, 20.867], [9.342, 9.337, 15.006], [5.72, 4.274, 22.455], [3.179, 3.69, 14.546], [6.965, 4.275, 20.869], [8.104, 2.517, 19.334], [1.718, 0.775, 20.867], [9.496, 7.772, 21.064], [5.314, 5.602, 16.071], [9.495, 0.57, 17.717], [1.847, 1.264, 17.576], [7.629, 0.758, 18.417], [3.396, 2.555, 19.27], [4.246, 7.775, 21.065], [9.827, 9.521, 22.878], [0.626, 0.783, 19.005], [9.222, 4.484, 17.727], [10.26, 9.022, 16.842], [0.157, 2.664, 19.497], [3.413, 7.491, 13.343], [0.266, 6.12, 19.397], [0.372, 9.271, 18.811], [3.716, 0.662, 18.621], [5.278, 4.569, 12.925], [9.178, 9.868, 11.597], [5.587, 7.369, 17.229], [3.635, 0.633, 13.407], [0.108, 4.416, 18.896], [5.331, 3.72, 14.874], [8.528, 3.877, 14.765], [4.029, 8.15, 14.933], [3.509, 4.617, 16.385], [6.647, 7.757, 13.614], [4.065, 5.798, 14.036], [0.441, 10.354, 12.31], [0.418, 9.809, 14.046]]}, "structure_after_r2SCAN": {"cell_angstrom": [10.5, 10.5, 28.0], "elements": "Si Si O O O O Si Si O Si Si Si O O Si O O O O O Si Si Si O Si Si O O Si Si O Si O O O O O Si Si O O O O O O O O O O O Si O Si O O O Si O O O Si O O O O O O O O Si Si O O O O O O O O Hf Hf O Hf Hf O O Hf O O Hf Hf O O O Hf O O O O O O O Hf O O Hf Hf Hf Hf O O Hf Hf O O O Hf Hf O O O O O O Hf O O Hf Hf O O O O Hf O O Hf O O O Hf O Hf O W O O Li Li Li O Li W O O O O Li O O Li", "tags": "01010001011101111101010101100000111011110001101110110101101000011001101012222211222222211221121212121111111222211221222111212212121221111122111111111111111111111", "positions_angstrom": [[0.085, 1.847, 6.192], [1.097, 8.204, 9.233], [5.733, 1.923, 8.854], [1.418, 3.096, 11.276], [9.48, 2.924, 5.56], [9.494, 8.159, 6.132], [8.336, 3.964, 6.187], [1.811, 10.076, 11.679], [6.788, 7.422, 5.902], [2.922, 2.554, 11.259], [6.89, 2.001, 9.937], [2.236, 0.62, 16.089], [6.843, 3.628, 5.613], [1.545, 7.005, 13.507], [4.743, 7.081, 10.993], [3.693, 3.169, 12.55], [5.619, 5.709, 10.91], [7.802, 10.425, 13.09], [8.656, 5.58, 6.083], [9.469, 3.088, 12.279], [0.212, 9.227, 6.483], [0.025, 3.854, 11.278], [4.4, 2.756, 8.459], [7.124, 2.402, 13.27], [8.275, 7.118, 6.564], [8.755, 7.358, 9.697], [1.733, 9.175, 10.354], [4.267, 8.167, 5.12], [3.259, 9.254, 5.87], [3.869, 7.798, 8.239], [1.657, 8.867, 5.759], [5.261, 3.991, 5.874], [7.596, 0.832, 15.631], [8.236, 5.885, 10.244], [1.325, 4.456, 14.106], [4.216, 2.88, 5.249], [5.134, 7.84, 12.395], [7.852, 10.036, 14.691], [7.102, 5.052, 10.926], [3.638, 3.043, 9.869], [1.594, 2.156, 5.642], [10.28, 0.24, 5.996], [2.362, 7.375, 8.667], [4.764, 7.884, 9.602], [2.761, 9.244, 12.788], [8.092, 7.309, 8.184], [6.464, 1.026, 11.146], [2.791, 0.921, 11.456], [8.37, 1.62, 9.385], [3.715, 9.208, 7.441], [8.237, 3.59, 13.158], [8.33, 8.531, 10.637], [5.203, 6.975, 5.799], [7.428, 4.856, 12.528], [8.313, 3.641, 7.768], [5.31, 0.687, 13.675], [6.543, 0.932, 12.744], [0.012, 2.103, 7.793], [10.403, 7.197, 9.614], [4.516, 6.73, 7.239], [3.172, 1.799, 5.92], [5.078, 5.465, 5.174], [3.427, 1.845, 7.53], [0.154, 5.336, 11.939], [9.951, 3.726, 9.783], [3.462, 0.288, 5.363], [4.916, 3.97, 7.486], [6.342, 2.266, 17.414], [6.947, 3.542, 10.421], [9.313, 2.744, 8.661], [0.535, 5.708, 13.486], [0.502, 9.185, 8.101], [3.701, -0.009, 16.414], [4.1, 4.238, 20.978], [1.623, 2.482, 22.735], [4.432, 5.987, 22.789], [9.682, 2.48, 22.79], [1.623, 5.985, 22.736], [2.515, 1.756, 14.94], [6.778, 2.708, 15.515], [2.989, 9.484, 21.262], [6.872, 9.486, 22.734], [5.577, 7.733, 22.364], [0.326, 4.229, 22.365], [4.1, 0.735, 20.978], [1.572, 7.735, 20.777], [0.325, 7.731, 22.364], [8.479, 7.55, 17.02], [6.618, 9.023, 14.935], [0.328, 0.73, 22.365], [8.24, 9.483, 21.262], [9.76, 6.151, 14.36], [5.165, 4.804, 18.125], [9.352, 0.732, 20.977], [5.118, 9.12, 16.2], [6.822, 7.731, 20.777], [6.765, 6.334, 14.856], [1.623, 9.482, 22.735], [7.638, 5.986, 19.127], [6.874, 5.986, 22.737], [2.894, 6.074, 19.135], [2.923, 9.324, 19.107], [6.989, 4.115, 18.588], [1.106, 10.054, 15.678], [6.943, 4.592, 16.542], [8.422, 5.855, 15.774], [3.276, 4.262, 18.354], [2.989, 5.986, 21.263], [5.575, 0.733, 22.365], [4.431, 9.483, 22.789], [6.87, 2.482, 22.734], [1.747, 7.759, 18.737], [7.056, 7.833, 18.539], [9.683, 5.981, 22.787], [1.572, 4.234, 20.779], [6.113, 9.768, 17.806], [8.239, 2.48, 21.263], [8.24, 5.981, 21.262], [4.429, 2.487, 22.79], [0.984, 7.552, 16.894], [1.283, 4.248, 17.668], [3.233, 6.7, 11.488], [9.35, 4.229, 20.978], [8.094, 9.398, 19.193], [2.989, 2.486, 21.262], [6.822, 0.733, 20.778], [9.237, 9.301, 14.953], [5.574, 4.235, 22.366], [3.06, 3.635, 14.496], [6.82, 4.235, 20.779], [7.975, 2.468, 19.236], [1.572, 0.736, 20.778], [9.35, 7.732, 20.975], [5.195, 5.567, 16.001], [9.388, 0.533, 17.639], [1.744, 1.23, 17.509], [7.515, 0.719, 18.29], [3.276, 2.512, 19.185], [4.101, 7.735, 20.976], [9.682, 9.481, 22.789], [0.497, 0.762, 18.917], [9.095, 4.448, 17.622], [10.158, 8.957, 16.779], [0.029, 2.628, 19.43], [3.327, 7.437, 13.298], [0.126, 6.068, 19.332], [0.275, 9.233, 18.727], [3.624, 0.623, 18.55], [5.192, 4.478, 12.878], [9.128, 9.845, 11.596], [5.471, 7.325, 17.164], [3.566, 0.593, 13.393], [-0.03, 4.379, 18.809], [5.214, 3.676, 14.804], [8.446, 3.815, 14.748], [3.93, 8.052, 14.909], [3.386, 4.565, 16.311], [6.622, 7.687, 13.548], [3.951, 5.74, 13.96], [0.381, 10.369, 12.271], [0.278, 9.893, 14.015]]}, "run_times": ["melt and quench of 2 cells with the learned potential PET-MAD, 64 runs (161 atoms): 2,930 to 5,419 s each on 4 vCPUs (AMD EPYC, Intel Xeon).", "r²SCAN relaxation, 127 runs (161 atoms): 95 to 744 s each on 16 vCPUs (AMD EPYC, Intel Xeon).", "HSE06 single point, 4 runs (161 atoms): 447 to 603 s each on 16 vCPUs (AMD EPYC, Intel Xeon)."]}